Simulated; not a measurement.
{"formula": "C15H11BrO3S", "space_group": "P-1", "property": "spin–orbit splittings at the band edges", "method": {"name": "r²SCAN with spin–orbit coupling", "program": "dft", "known_error": "In our tests on 11 semiconductors with no atom heavier than tellurium, r²SCAN's split-off energies were typically 5% under the measured ones (in Carrier and Wei, arXiv:cond-mat/0403409), while its gaps are usually too narrow, and its spin splittings have had only one test against measurement (Sakano et al., arXiv:1205.3005)."}, "notes": ["The bands, and so the gap, were made self-consistent with spin–orbit coupling, with no atom moved.", "The crystal has an inversion, which with time reversal keeps every level twofold, so no band's spins are split.", "Coordinates of k are in the reciprocal axes of the conventional cell.", "The remaining notes are on the crystal's structure and ground state.", "In a crystal of molecules, the gap in r²SCAN+rVV10 was typically 35 to 45% narrower than by G₀W₀ in our tests."], "structure": {"cell": {"a": 7.393, "b": 9.117, "c": 9.792, "alpha": 84.71, "beta": 88.84, "gamma": 79.14}, "sites": [["C", "2i", 0.0326, 0.485, 0.2881], ["C", "2i", 0.0304, 0.6695, 0.0895], ["C", "2i", 0.0586, 0.1988, 0.0044], ["C", "2i", 0.0591, 0.3954, 0.7991], ["C", "2i", 0.1549, 0.053, 0.3581], ["C", "2i", 0.1807, 0.9069, 0.3215], ["C", "2i", 0.2169, 0.4272, 0.2648], ["C", "2i", 0.2145, 0.6067, 0.0682], ["C", "2i", 0.2156, 0.0699, 0.4872], ["C", "2i", 0.2601, 0.7842, 0.4118], ["C", "2i", 0.2827, 0.1685, 0.6709], ["C", "2i", 0.3071, 0.4879, 0.154], ["C", "2i", 0.2963, 0.9498, 0.5792], ["C", "2i", 0.3182, 0.8033, 0.5416], ["C", "2i", 0.3375, 0.017, 0.6984], ["H", "2i", 0.0409, 0.5605, 0.6262], ["H", "2i", 0.0459, 0.8406, 0.9291], ["H", "2i", 0.0922, 0.1484, 0.2902], ["H", "2i", 0.128, 0.1058, 0.9484], ["H", "2i", 0.1636, 0.2286, 0.0676], ["H", "2i", 0.1398, 0.8873, 0.2201], ["H", "2i", 0.2898, 0.3372, 0.334], ["H", "2i", 0.2871, 0.6552, 0.9836], ["H", "2i", 0.2783, 0.6722, 0.379], ["H", "2i", 0.378, 0.7075, 0.6108], ["H", "2i", 0.4513, 0.4445, 0.1356], ["O", "2i", 0.2071, 0.2031, 0.5426], ["O", "2i", 0.352, 0.4357, 0.6617], ["O", "2i", 0.3966, 0.273, 0.8821], ["S", "2i", 0.2921, 0.3264, 0.759], ["Br", "2i", 0.4445, 0.9092, 0.8562]], "relaxed_in": "r²SCAN+rVV10", "starting_structure": "a measured one from the Crystallography Open Database"}, "values": {"r²SCAN_gap_without_the_coupling_eV": 3.2, "r²SCAN_gap_with_the_coupling_eV": 3.2, "valence_top_at": "near k = (−0.29, 0.21, 0.04)", "conduction_bottom_at": "near k = (0.4, −0.38, 0.25)", "valence_spin_splitting_meV": 0, "valence_spin_splitting_coefficient_α_eV_Å": 0, "conduction_spin_splitting_meV": 0, "conduction_spin_splitting_coefficient_α_eV_Å": 0}, "ground_state": {"method": "r²SCAN+rVV10", "program": "dft", "energy_above_hull_meV_per_atom": 270, "magnetic_order": "none"}, "notes_on_the_results": {"notes": ["Without the coupling, neither edge is a threefold level that lies clear of the other bands, so no split-off energy is given.", "The remaining notes are on the crystal's structure and ground state.", "Its volume ends 6% smaller than in the measured structure from which it began. The calculation leaves out thermal and zero-point expansion."]}, "run_times": {"this_property": ["r²SCAN single point, 2 runs (62 atoms): 17 s (18 k-points) and 35 s (60 k-points) on 16 vCPUs (Intel Xeon).", "r²SCAN single point with band energies, 3 runs (62 atoms, 18 k-points): from 11 s (bands at 30 k-points) to 46 s (bands at 96 k-points) on 16 vCPUs, summing to 86 s.", "r²SCAN+SOC single point with band energies (62 atoms, 18 k-points, with a search for the band edges over many further k-points): 35 s on 16 vCPUs (Intel Xeon).", "Together these used 46 vCPU-minutes."]}}